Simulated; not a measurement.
{"formula": "Ca3Pt7Cu2", "space_group": "R-3m", "property": "Bader charges", "method": {"name": "r²SCAN, with Bader's analysis of the density", "program": "our DFT code", "known_error": "In our tests on over 100 crystals, our DFT code's and VASP's mean charges of an element differed by 0.01 e in the median, and by about 0.3 e at most, in perchlorates, where our DFT code's match a calculation with all the electrons."}, "notes": ["Sites are numbered by element in the order of the structure's list, and are given only where an element's atoms differ by 0.05 e or more.", "A Bader charge is not an oxidation state: in a salt it's usually smaller, and in an alloy it also counts how the atoms share the space.", "Our own script averages the atoms' charges, and gives any maximum of the density on a bond between two like atoms of a non-metal or metalloid to those atoms.", "Electrons between the atoms, as in an electride, count as an atom's unless the density has a maximum there.", "The values leave out spin–orbit coupling."], "values": {"mean_charges_e": {"Ca": 1.45, "Pt": -0.67, "Cu": 0.18}, "charges_of_unlike_sites_e": {"Ca1": 1.49, "Ca2": 1.43}, "mean_basin_volumes_Å3": {"Ca": 13.0, "Pt": 21.3, "Cu": 12.7}}, "structure": {"cell": {"a": 5.383, "c": 25.507}, "sites": [["Ca", "3a", 0, 0, 0], ["Ca", "6c", 0, 0, 0.1409], ["Pt", "3b", 0, 0, 0.5], ["Pt", "18h", 0.1653, 0.8347, 0.2527], ["Cu", "6c", 0, 0, 0.3333]], "relaxed_in": "r²SCAN", "starting_structure": "a calculated one from the Alexandria database"}, "ground_state": {"method": "r²SCAN", "program": "our DFT code", "energy_above_hull_meV_per_atom": 15, "magnetic_order": "none"}, "run_times": {"this_property": ["Our DFT code, r²SCAN single point with Bader charges (12 atoms, 500 k-points): 42 s on 4 vCPUs (Intel Xeon)."]}}